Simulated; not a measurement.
{"step": "Ru(chd)(CO)3* → Ru(cyclo[CH2CHCHCHCHCH])(CO)3* + H*", "covered_by": "CH3*, 10 in the cell, or 6.2 a nm²", "abbreviations": {"chd": "1,3-cyclohexadiene, C6H8"}, "face": "RuAl(100)", "about": "Part of a network of reactions for the thermal atomic layer deposition of RuAl on itself. The slab was cut from the crystal at rev-vdW-DF2's lattice (a = 2.993 Å), and is 8.8 Å thick, with its lowest 57% of atoms held and Al outermost. In rev-vdW-DF2 it had the lowest surface energy of 8 endings of 5 low-index faces that aren't polar, each in its smallest cell, at chemical potentials midway between those of the film's equilibria with its two neighbouring solids. In rev-vdW-DF2's tests of this slab with Cl, CO and an adatom, a finer k-mesh than the energies' moved an energy of adsorption by up to 0.02 eV (0.9%), a wider cell (where the site was the same) by 0.02 eV (0.9%), and more held layers by 0.02 eV (1.2%), where the percentages are of those energies' mean size.", "method": "Plane-wave PAW DFT in our DFT code. rev-vdW-DF2 made the structures and vibrations, from starts that learned potentials proposed, and r²SCAN+rVV10, optB88-vdW and RPBE are single points on those structures. optB88-vdW is close kin to rev-vdW-DF2, so their agreement shows little. RPBE has no dispersion, so it binds large fragments too weakly, to the slab and to each other. A star marks what is adsorbed. Energies are electronic, with no zero-point energy unless they say so. PET-MAD ran with D3 dispersion. The slab is Al72Ru54, with its lowest 72 atoms held, in a cell of 1.61 nm² by 30 Å, with a dipole correction. Its k-mesh is 2×2 shifted for structures and 3×3 for energies, which are extrapolated from a Gaussian smearing of 0.2 eV. Each energy had a search for lower electronic states. rev-vdW-DF2's also tested for a magnet, and the other methods have spin only where it found one. In a bond or a structure the slab's atoms are marked (s) and the layer's (l), and z is from the slab's highest atom under the layer alone. Atoms count as bonded within 1.22 times the sum of their covalent radii plus 0.1 Å, and hollows of different stacking aren't told apart. Wavenumbers are with the slab held still, so by the reduced mass the stretch of a bond to one of its atoms is too low, by up to about half where that atom is much the lighter. The layer is held still too, so the stretch of a heavy atom's bond to one of its light atoms can be several times too low. The layer's copies are spectators, and whatever the equation names is added to them. Every structure has that same count, which stay whole on the slab but are arranged anew, and its energy is taken against the layer alone, as its own search arranged it, which needn't be the lowest way. What is added can squeeze the spectators into the rest of a small cell, which can cost more than on a wide face at this coverage. Only a metal atom that is added, bare or in a complex, may bond to spectators, and not if one of its ligands is their like. Any other bond to one counts as another species, and so as another step. Whether such a layer would form, or last at a process's temperature, isn't tested here. Each reactant and product is at its lowest found, in a cell of its own with the whole layer. But Ru(chd)(CO)3* was sought by landing the free molecule, so a lower form may lie behind a barrier. A path may pass through such a form, and the values still count from the given one.", "the_layer_alone_in_rev-vdW-DF2": {"copies_by_their_bonds": {"C to 1 Al": 10}}, "search": "The learned potential PET-MAD began 18 scans and 40 guesses with the bonds half made, tried tops in 64 further arrangements of the spectators, and refined the lowest. DFT tried 3 of its lowest paths, and a lower one may exist. Moves between sites, of the spectators too, are taken to be faster than the step.", "known_errors": ["Against 15 barriers of small molecules on Ru, Rh, Ir and NiAl, derived from measurements (three are those of functionals that match molecular beams, one of them RPBE), the mean absolute error was 0.41 eV (46% of the mean size) in rev-vdW-DF2, 0.50 (55%) in r²SCAN+rVV10, 0.35 (39%) in optB88-vdW and 0.16 (18%) in RPBE. On average rev-vdW-DF2 put the 7 from the gas 0.56 eV (77%) too low, the 5 splittings on the surface 0.29 eV (31%) too low and the 3 recombinations 0.28 eV (22%) too high. In rev-vdW-DF2, 29 differences between them of over 0.2 eV (0.87 on average) were 58% off, and 86% had the right sign. So rev-vdW-DF2 missed our pass mark (0.2 eV and 25%, with differences under 50% off and 85% right in sign). RPBE met it. Trends between faces are barely tested. No measured case had a halogen, a precursor or a large ligand, or was on Mo or a silicide.", "In all 26 whole reactions that were checked against tabulated enthalpies (of metal halides, carbonyls and RuO₄), all four methods put the way from the gaseous precursor to the film too far uphill, by a mean 1.6 to 1.9 eV a molecule (47% to 57% of the mean size). Their spread doesn't show this error, and how it's shared among the steps is unknown.", "That check is of clean faces. Among spectators only two values were checked, water's binding among O on Ru and CO's barrier to burning among O on Rh (with 0.44 of a layer, against the measured 0.5), and the mean absolute error was 0.18 eV (20% of the mean size) in rev-vdW-DF2, 0.33 (37%) in r²SCAN+rVV10, 0.18 (21%) in optB88-vdW and 0.27 (30%) in RPBE. These are too few for a pass.", "A lower arrangement may exist. A fragment that is no step's reactant has seldom had such a start.", "Of 161 random states and tops on covered faces, a search twice as long from another seed found one lower by over 0.1 eV for 29 (18%), by 1.12 eV at most, and only a higher one for 25. It found one for 1 of the 2 that had none.", "In 14 random cases with no spin in the narrower cells, VASP's r²SCAN+rVV10 gave the saddles' heights over their two ends within 0.008 eV of this program's on average (1.0% of their mean size), and 0.04 eV at worst."], "outcome": "The top is a saddle that was converged on DFT's forces, with a negative curvature along its mode. DFT relaxations from its two sides gave the structures before and after it. Those could stop at 0.05 eV/Å, so either may be a shelf and no true minimum.", "top_above_the_reactants_eV": {"covered": {"rev-vdW-DF2": 2.32, "r²SCAN+rVV10": 2.34, "optB88-vdW": 2.43, "RPBE": 4.42, "range": "2.10 eV, 73% of their mean size (0.11 eV without RPBE)"}, "clean": {"rev-vdW-DF2": 0.97, "r²SCAN+rVV10": 1.05, "optB88-vdW": 0.98, "RPBE": 0.93}}, "top_above_the_free_molecule_eV": {"covered": {"rev-vdW-DF2": 1.64, "r²SCAN+rVV10": 1.44, "optB88-vdW": 1.54, "RPBE": 4.94, "range": "3.50 eV, 146% of their mean size (0.20 eV without RPBE)", "signs": "agree"}, "clean": {"rev-vdW-DF2": -0.54, "r²SCAN+rVV10": -0.46, "optB88-vdW": -0.7, "RPBE": 0.99}}, "rise_of_the_top_from_the_clean_face_eV": {"rev-vdW-DF2": 2.18, "r²SCAN+rVV10": 1.9, "optB88-vdW": 2.24, "RPBE": 3.96, "range": "2.06 eV, 80% of their mean size (0.34 eV without RPBE)", "signs": "agree"}, "rates": {"about": "By transition-state theory, at kT/h over the highest in free energy of the top and the two sides, with no tunnelling, diffusion or count of equivalent paths. Where two fragments meet, a constant is per site, and is to be multiplied by both coverages. The adsorbate's atoms vibrate harmonically on a rigid slab, with imaginary modes and those under 50 cm⁻¹ raised to that, which understates the entropy of what is loosely bound. They leave out the layer's own vibrations and the entropy of its arrangements. The products apart have no energy here, so no rise to them is counted.", "°C": [200, 300, 400], "forward": {"rev-vdW-DF2_zero_point_change_to_the_top_eV": -0.22, "rev-vdW-DF2_prefactor_over_the_top_at_300_°C_per_s": "5.0e+10", "log10_rate_constant_per_s": {"rev-vdW-DF2": [-11.7, -7.8, -5.0], "r²SCAN+rVV10": [-11.8, -7.9, -5.1], "optB88-vdW": [-12.8, -8.7, -5.8], "RPBE": [-34.1, -26.2, -20.7], "range": [22.4, 18.4, 15.7], "range_without_RPBE": [1.1, 0.9, 0.8]}}, "from_the_gas": {"about": "Of an ideal gas that is trapped at every collision, and then either leaves or takes this step, on 15 sites a nm². It assumes a free way to where the path begins, which may be a ready hole in the layer, so the real chance may be orders of magnitude lower.", "collisions_per_site_and_s_at_10_Pa": [5000.0, 4500.0, 4200.0], "log10_chance_per_collision_if_the_way_in_is_free": {"rev-vdW-DF2": [-23.7, -20.9, -18.8], "r²SCAN+rVV10": [-21.6, -19.1, -17.3], "optB88-vdW": [-22.6, -19.9, -18.0], "RPBE": [-58.9, -49.9, -43.5], "range": [37.3, 30.8, 26.2], "range_without_RPBE": [2.1, 1.8, 1.5]}}}, "in_rev-vdW-DF2": {"apart": {"Ru(chd)(CO)3*": "O to 1 Al"}, "along_the_path": {"before": {"eV_against_the_top_on_the_structures_mesh": -0.92, "parting_C11–H13_Å": 1.11, "bonded": "C to 1 Al; O to 1 Al (×2)"}, "top": {"eV_against_the_top_on_the_structures_mesh": 0.0, "parting_C11–H13_Å": 1.51, "bonded": "Ru to 1 Al; C to 1 Al (×2); H to 1 Al and 1 Ru; O to 1 Al (×2)"}, "after": {"eV_against_the_top_on_the_structures_mesh": -0.74, "parting_C11–H13_Å": 2.37, "bonded": "Ru to 1 Al; H to 1 Al; C to 1 Al (×2); H to 1 Ru; O to 1 Al (×2)"}}, "at_the_top": {"bonds_to_the_slab_Å": {"Ru1–Al(s)": [3.12], "C11–Al(s)": [2.24], "H13–Al(s)": [1.77], "H13–Ru(s)": [1.95], "C14–Al(s)": [2.11], "O19–Al(s)": [2.0], "O21–Al(s)": [1.96]}, "own_bonds_Å": {"Ru1–C2": 2.46, "Ru1–C4": 2.23, "C2–C4": 1.41, "Ru1–C6": 2.28, "C4–C6": 1.43, "C6–C8": 1.51, "C8–H10": 1.14, "C8–C11": 1.51, "C2–C14": 1.47, "C11–C14": 1.5, "Ru1–C16": 1.91, "C16–O17": 1.15, "Ru1–C18": 1.84, "C18–O19": 1.19, "Ru1–C20": 1.84, "C20–O21": 1.21}, "bader_charge_e": -2.02, "bader_charges_e": {"Ru1": 0.69, "C2": -0.08, "C4": -0.09, "C6": -0.13, "C8": 0.05, "C11": -0.35, "C14": -0.49, "C16": 0.94, "O17": -1.1, "C18": 0.77, "O19": -1.3, "C20": 0.52, "O21": -1.31}, "work_function_eV": {"the_layer_alone": 5.01, "with_it": 4.76}, "wavenumbers_cm-1": "1144i 49 54 71 86 103 142 176 182 189 198 220 236 246 261 326 352 379 390 404 447 457 468 494 541 555 563 577 587 602 753 810 843 863 897 910 926 965 970 1015 1052 1106 1118 1155 1186 1223 1258 1299 1336 1365 1402 1421 1440 1654 1774 1998 2424 2845 2972 2981 3066 3070 3099", "to_the_nearest_spectators_Å": ["H12–H(l) 1.90", "H3–H(l) 2.06", "H12–H(l) 2.09"], "structure_Å": "Ru1 0.00 0.00 2.93; C2 1.99 -1.44 3.08; H3 1.78 -2.45 3.45; C4 1.92 -0.39 4.01; H5 1.71 -0.59 5.06; C6 1.98 0.95 3.52; H7 1.91 1.77 4.24; C8 2.83 1.23 2.31; H9 3.66 1.91 2.58; H10 2.21 1.87 1.59; C11 3.38 0.01 1.61; H12 4.48 -0.02 1.77; H13 2.74 0.25 0.27; C14 2.79 -1.35 1.85; H15 3.61 -2.08 1.96; C16 -0.83 0.24 4.64; O17 -1.48 0.40 5.58; C18 -1.08 -1.34 2.27; O19 -1.81 -2.05 1.66; C20 -0.84 1.33 1.98; O21 -1.64 2.15 1.59; Al(s) 0.06 0.19 -0.18; Al(s) 4.38 0.18 -0.39; Ru(s) 2.17 0.17 -1.59; Al(s) 2.22 -1.94 -0.10; Al(s) -2.05 -1.96 -0.33; Al(s) -2.06 2.30 -0.32; H(l) 5.80 -1.22 2.43; H(l) 0.32 -3.51 2.46; H(l) 5.78 1.50 2.39"}}, "notes": ["The two faces' tops are bound in unlike ways, so their difference includes a change of path.", "In RPBE the reactant lies above the free molecule at this structure, so barriers and rates from that state mean little there."], "run_times": ["a search for a fragment's layers with the learned potential PET-MAD (214 atoms): 13,337 s on 16 vCPUs (Intel Xeon).", "anneals by molecular dynamics, and relaxations with a learned potential, and not DFT (166 atoms): 128 s on one shared H100.", "relaxations with a learned potential, and not DFT (166 atoms): 1 s on one shared H100.", "rev-vdW-DF2 relaxation of a slab in our DFT code, 4 runs (166 atoms): 156 to 810 s each on 16 vCPUs (AMD EPYC, Intel Xeon).", "rev-vdW-DF2 single point on a slab in our DFT code, with a search for lower electronic states, 4 runs (166 to 187 atoms): 47 to 660 s each on 16 vCPUs (AMD EPYC, Intel Xeon).", "a search for a fragment's poses with the learned potential PET-MAD (147 atoms): 1,534 s on 16 vCPUs (AMD EPYC).", "a search for a step's saddles with the learned potential PET-MAD, 2 runs (147 to 187 atoms): 2,999 to 5,391 s each on 16 vCPUs (AMD EPYC, Intel Xeon).", "a search for a fragment's poses among spectators with the learned potential PET-MAD (187 atoms): 2,711 s on 16 vCPUs (AMD EPYC).", "rev-vdW-DF2 search for a saddle and its ends in our DFT code, with the learned potential PET-MAD choosing the steps (187 atoms): 9,247 s on 16 vCPUs (Intel Xeon).", "r²SCAN+rVV10 single point on a slab in our DFT code, with a search for lower electronic states, 2 runs (166 to 187 atoms): 341 to 1,015 s each on 16 vCPUs (Intel Xeon).", "optB88-vdW single point on a slab in our DFT code, with a search for lower electronic states, 2 runs (166 to 187 atoms): 135 to 191 s each on 16 vCPUs (Intel Xeon).", "RPBE single point on a slab in our DFT code, with a search for lower electronic states, 2 runs (166 to 187 atoms): 164 to 272 s each on 16 vCPUs (Intel Xeon).", "rev-vdW-DF2 force constants of an adsorbate by finite differences in our DFT code, 4 runs (187 atoms): 1,049 to 3,393 s each on 16 vCPUs (AMD EPYC, Intel Xeon)."]}